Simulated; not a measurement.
{"formula": "V2Fe2Co2GaAl", "space_group": "P-4m2", "property": "magnetocrystalline anisotropy and orbital moments", "method": {"name": "r²SCAN with spin–orbit coupling, in the projected form, by second variation, summed by tetrahedra, without the spins' canting", "program": "dft", "known_error": "On 20 ferromagnetic metals in our tests, given their measured structures and orders, it had the measured easy direction for 16 and the anisotropy constant within a factor of two for 10, but another order can reverse its sign. r²SCAN has no unique form for spins that can tilt. On 60 random magnets with small cells, in the DFT code but with smearing, older PAW data and coarser k-meshes, the spin–orbit part in its multicollinear form, which we trust less, differed from the projected form's by a median of 21%, and had the other sign for 6."}, "notes": ["The anisotropy is for 0 K, and includes the dipolar energy. We haven't tested the orbital moments against measurements.", "The remaining notes are on the crystal's structure and ground state.", "r²SCAN puts the magnetic metals Cr, Fe and Co too low in energy beside many of their compounds, so one that has been made can seem unstable, most of all where that element is among its competing phases.", "r²SCAN can give a metal moments that are too large, or that the real one lacks, and can choose the wrong order."], "caution": "The crystal's structure or ground state is in some doubt; see the notes after the results.", "structure": {"cell": {"a": 4.033, "c": 5.81}, "sites": [["V", "1a", 0, 0, 0], ["V", "1c", 0.5, 0.5, 0.5], ["Fe", "2g", 0, 0.5, 0.2506], ["Co", "2g", 0, 0.5, 0.7487], ["Ga", "1b", 0.5, 0.5, 0], ["Al", "1d", 0, 0, 0.5]], "relaxed_in": "r²SCAN", "starting_structure": "a calculated one from the Open Quantum Materials Database"}, "values": {"anisotropy_constant_MJ_per_m3": 0.0033, "anisotropy_energy_meV_per_magnetic_atom": 0.0005, "hard_axis": "[110]", "direction_is_clear_of_the_k_point_error": false, "orbital_moments_μB": {"spins along c": {"Fe": 0.029, "Co": 0.045}, "spins along [1 −1 0]": {"Fe": 0.029, "Co": 0.045}}}, "ground_state": {"method": "r²SCAN", "program": "dft", "energy_above_hull_meV_per_atom": 23, "magnetic_order": "antiferromagnetic"}, "notes_on_the_results": {"notes": ["In the calculated order, spins are opposed in half of the Co–Fe pairs at 2.85 Å and in none at 2.89 Å. The real crystal's pattern can be another.", "Spin–orbit coupling is added to the collinear state by second variation. In r²SCAN the spin moments within atomic spheres are Fe ±1.66, Co ±1.31 μB. The magnetic atoms are taken to be those of Fe and Co.", "The easiest direction comes out as c. Spins along [1 −1 0] cost 0.0005 meV per magnetic atom more, and along [110], the hardest, 0.0804. The barrier between the first two is K = 0.003 MJ/m³, to within about 0.014 from the k-points and how they are summed. K is too near its error, so which direction is easier isn't settled. The order has less symmetry than the crystal, and these directions are for one of its domains.", "In meV per magnetic atom, the energy along [1 −1 0] less that along c is made of +0.0005 from spin–orbit coupling in second variation with smearing, +0.0000 from removing the smearing and +0.0000 from the dipolar fields between the atoms (without a sample's shape). Half the change in each element's spin–orbit energy is V +0.0000, Fe +0.0001, Co +0.0000, Ga +0.0003, Al +0.0000. That splits what two elements cause together equally between them, and would add up to the first part if second order were exact.", "Orbital moments are means over a site's atoms, projected on orthogonalised (Löwdin) atomic orbitals, in second variation, and positive where parallel to the atom's spin.", "The dipolar part is summed over the spin density of the run without spin–orbit coupling. It leaves out each atom's field on itself, taking an atom to be all the points that lie nearest to it.", "In its projected form, r²SCAN sees the spin density only along the direction that is being tested, so a tilt of the spins away from that direction has no exchange field. Symmetry lets the spins cant when they lie along some of these directions. The projected form leaves out the energy of that canting, which can exceed the whole anisotropy, and reverse its sign.", "The finest k-mesh has 2,000 points. The directions' energies are summed on it by tetrahedra, which have no smearing but converge more slowly with the k-mesh. The density, the spin and orbital moments and the elements' shares have a Gaussian smearing of 0.1 eV. The PAW data and the cutoff, of 561 eV, are the defaults of the DFT code.", "The remaining notes are on the crystal's structure and ground state.", "In its magnetic order, a distortion strains the crystal by up to 1.9%, which is averaged out in the structure that is given."]}, "run_times": {"this_property": ["r²SCAN single point (16 atoms, 250 k-points, spin-polarised): 64 s on 8 vCPUs (Intel Xeon).", "NumPy and SciPy, dipolar sum over the spin density: 8 s on 8 vCPUs (Intel Xeon).", "r²SCAN single point with force-theorem magnetic anisotropy, continued from the converged state (16 atoms, 250 k-points, 2,000-point k-mesh for the non-self-consistent bands, spin-polarised): 19 min on 8 vCPUs (Intel Xeon).", "Together these used 2.6 vCPU-hours."]}}